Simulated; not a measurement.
{"formula": "HfMo2Al2", "space_group": "P4/mbm", "property": "plasma frequency and Fermi velocity", "method": {"name": "r²SCAN", "program": "The DFT code and BoltzTraP2 26.3.1", "known_error": "In our tests on 28 metals, its plasma frequencies missed the measured ones by 13% in the median and were mostly too high, most of all in the magnets Fe and FeSn, at 1.7 and 2.6 times the measured."}, "notes": ["BoltzTraP2 interpolated the bands from 14440 irreducible k-points. The sums over the Fermi surface are at 300 K, without spin–orbit coupling. The plasma frequency is Drude's, unscreened. All electrons are taken to have one mean free path λ, which isn't calculated. Correlations that make electrons heavier are left out."], "values": {"plasma_frequency_eV": 2.2, "rms_fermi_velocity_1e5_m_per_s": 3.07, "resistivity_times_mean_free_path_1e-16_ohm_m2": 32.8, "lowest_plasma_frequency_eV": 2.0, "highest_plasma_frequency_eV": 2.55, "resistivity_times_mean_free_path_along_best_axis_1e-16_ohm_m2": 23.1, "resistivity_times_mean_free_path_along_worst_axis_1e-16_ohm_m2": 41.6}, "structure": {"cell": {"a": 6.941, "c": 3.396}, "sites": [["Hf", "2a", 0, 0, 0], ["Mo", "4h", 0.1732, 0.6732, 0.5], ["Al", "4g", 0.3751, 0.8751, 0]], "relaxed_in": "r²SCAN", "starting_structure": "a calculated one from the Alexandria database"}, "ground_state": {"method": "r²SCAN", "program": "dft", "energy_above_hull_meV_per_atom": 84, "magnetic_order": "none"}, "notes_on_the_results": {"notes": ["The plasma frequency is 2.00 eV in the ab plane and 2.55 along c, with a root mean square of 2.20. On their own k-mesh, these sums have 0.32 states per eV and atom at the Fermi level.", "The resistivity times λ is 41.6 × 10⁻¹⁶ Ω m² in the ab plane and 23.1 along c, with a harmonic mean of 32.8."]}, "run_times": {"this_property": ["r²SCAN single point with band energies (10 atoms, 256 k-points, bands at 60 k-points): 14 s on 4 vCPUs (AMD EPYC).", "r²SCAN single point with band energies, 24 runs (10 atoms, 256 k-points): from 10 s (bands at 320 k-points) to 33 s (bands at 1,605 k-points) on 16 vCPUs (AMD EPYC), summing to 8.6 min.", "BoltzTraP2, band interpolation and Boltzmann transport, 5 runs (10 atoms, 7 bands): from 3 s (60 irreducible k-points) to 33 s (2,051 irreducible k-points) on 4 vCPUs (AMD EPYC), summing to 48 s.", "BoltzTraP2, band interpolation and Boltzmann transport, 2 runs (10 atoms, 7 bands): 2.2 min (5,397 irreducible k-points) and 21 min (14,440 irreducible k-points) on 32 vCPUs (Intel Xeon).", "Together these used 15 vCPU-hours."]}}